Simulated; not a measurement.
{"formula": "Ti2FePdSb2", "space_group": "I-42d", "property": "core-level shift in X-ray photoemission", "of": {"line": "Fe 2p", "reference": "LaFePO, in space group 129"}, "method": {"name": "r²SCAN without spin–orbit coupling, with a core electron taken out of one atom in a supercell of 48 atoms, and the valence electrons relaxed (ΔSCF). Our own script subtracts the reference crystal's result", "program": "VASP 6.6.1", "known_error": "Our only tests on magnets were ten lines of Fe, Co, Ni, NiO, Co₃Sn₂S₂, CuBi₂O₄ and VN (to which r²SCAN gives moments), of which divalent Cu's lay 1.5 eV below the measured one, and the others from 0.7 below to 0.4 above, while in ionic oxides without moments most lines were about 1 eV too high."}, "notes": ["Counted from the valence band's top, as the known error's measurements of such crystals are too, a shift tells as much of that top as of the atom's charge. Counted from the Fermi level, as most spectra are, the line would lie higher by up to that top's real distance from the conduction band. The top is r²SCAN's, whose error differs between kinds of state, so a small shift between two crystals with unlike tops may be the functional's.", "If the valence band's top is mainly of the p states of Sb, spin–orbit coupling would raise it, and the shift with it, by tenths of an eV.", "A positive shift is a higher binding energy than the reference's. The initial-state part is from the level's depth in the ground state, and the screening part is positive where the hole is screened less well than in the reference. Satellites, vibrations and surfaces are left out.", "The level's depth is from the crystal's own cell, and the screening part from two runs of the supercell with the same settings, with the hole and without. There the hole's atom is a species of its own, and the others may have softer PAW files.", "The reference was calculated at its structure as relaxed in r²SCAN.", "The remaining notes are on the crystal's structure and ground state.", "r²SCAN's large moments can open a gap in a chalcogenide or pnictide of Fe, Co or Ni that is really a metal, as FeSe is, though a real gap may also be over twice as wide.", "r²SCAN can choose the wrong magnetic order, or give one to a crystal that really has none."], "caution": "Some of these results are doubtful; see the notes after them.", "structure": {"cell": {"a": 6.061, "c": 11.979}, "sites": [["Ti", "8d", 0.2342, 0.25, 0.125], ["Fe", "4a", 0, 0, 0], ["Pd", "4b", 0, 0, 0.5], ["Sb", "8d", 0.7635, 0.25, 0.125]], "relaxed_in": "r²SCAN", "starting_structure": "a calculated one from the Open Quantum Materials Database"}, "values": {"binding_energy_shift_eV": null, "counted_from": "the valence band's top", "reference_counted_from": "the Fermi level"}, "ground_state": {"method": "r²SCAN", "program": "our DFT code", "energy_above_hull_meV_per_atom": 0, "magnetic_order": "ferrimagnetic"}, "notes_on_the_results": {"notes": ["Without any hole, VASP's electrons ended with other moments, and so not in the crystal's own state. These numbers are that other state's, and aren't counted as this crystal's values.", "These are the figures that aren't counted. Fe: 706.58 eV, which is 0.22 lower than in LaFePO: −0.30 from the level's depth in the ground state, and +0.07 from the screening of the hole.", "The spins were started in the crystal's ferrimagnetic order. The reference, LaFePO, is calculated with no moments allowed, so any shift includes what the moments themselves do. The calculated moment on Fe, if it is real, would split the line into a multiplet. That is left out, since the level is averaged over both spins, so a spectrum's tallest peak may lie elsewhere. The hole changes its atom's valence moment from 1.1 to 0.1 μB. A real line then has satellites, and this is the energy of its best screened part.", "The permittivity couldn't be calculated, so the supercell is left charged, with no correction for that. The energies may be too low by 0.1 to 0.3 eV."]}, "run_times": {"this_property": ["Our DFT code, PBEsol+U DFPT permittivity and Born charges with their ground state, stopped by an error (12 atoms, 147 k-points, spin-polarised): 1.8 min on 16 vCPUs (AMD EPYC).", "Its runs, timed or not, include those on its reference."]}}